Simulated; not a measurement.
{"formula": "ZrS2", "space_group": "R-3m", "property": "point defect", "of": {"defect": "P on S's site", "site": ["S", "6c", 0, 0, 0.3752]}, "method": {"name": "HSE06 supercell at one k-point, with the atoms held where r²SCAN+rVV10 left them after a search in PBEsol, and corrected for its size", "program": "VASP 6.6.1, with our DFT code for the band gap and the permittivities, and pydefect 0.10.1 for the correction"}, "notes": ["Charges from +1 to −1 were calculated, in a supercell of 48 atoms whose images lie 9.7 Å apart. There, at one mean-value k-point, away from Γ, VASP relaxed eleven defect structures with PBEsol, and then, with r²SCAN+rVV10, the best at each charge that the defect held. A relaxation stops, often at its first step in the second functional, once it is predicted to gain under 4 meV more in the first or 8 meV in the second, and that gain is counted. One that runs out of steps may have up to 50 meV left. The size correction (after Kumagai and Oba) uses a static permittivity of 6 to 43 by axis. Of two sites it is on the one that is lowest at a charge of −1, by 0.04 eV in PBEsol. Its other charges were started only there, and on another site its levels may differ.", "Only the nearest neighbours are listed, so longer bonds may be left out.", "The remaining notes are on the crystal's structure and ground state.", "The gap in r²SCAN+rVV10 is typically 20 to 30% too narrow, by our tests."], "values": {"host_band_gap_eV": 1.63, "stable_charges": [1, -1], "further_charges_may_be_stable": true, "transition_levels": [{"charges": "+1/-1", "above_valence_band_eV": 0.64, "below_conduction_band_eV": 0.99}]}, "structure": {"cell": {"a": 3.676, "c": 35.553}, "sites": [["Zr", "6c", 0, 0, 0.0824], ["S", "6c", 0, 0, 0.2104], ["S", "6c", 0, 0, 0.3752]], "relaxed_in": "r²SCAN+rVV10", "starting_structure": "a calculated one from the Alexandria database"}, "ground_state": {"method": "r²SCAN+rVV10", "program": "our DFT code", "energy_above_hull_meV_per_atom": 0, "magnetic_order": "none"}, "notes_on_the_results": {"notes": ["VASP then ran HSE06 on four of the defect's structures and on the perfect cell, with the atoms held. Those are the states that were stable in r²SCAN or might become so, and the hybrid hasn't tested any other charge. The valence-band top is the perfect cell's highest level, moved by r²SCAN's step from its k-point to the true top, and the gap of 1.6 eV is HSE06's by our DFT code.", "As the Fermi level rises through the gap, the defect's charge goes from +1 to −1. (+1/−1) lies 0.64 eV above the valence-band top and 0.99 eV below the conduction-band bottom. It takes more than one electron at once, but there the charge 0 lies 0.04 eV higher, so near that a negative U isn't shown.", "Counting from the valence-band top, the study from r²SCAN+rVV10's energies, in the same gap, has (+1/0) at 0.37 eV; (0/−1) at 0.61 eV.", "At a charge of −1, it has 3 Zr at 2.53 Å, where S had 3 Zr at 2.57 Å. At a charge of +1, it has 1 S at 2.31 Å and 2 Zr at 2.52 Å, where S had 3 Zr at 2.57 Å (of which 1 Zr is now 2.82 Å away), and lies 0.6 Å off the site."], "on_the_method": {"known_error": "Only two deep acceptors' levels were checked, which were 0.06 and 0.13 eV deeper than measured."}}, "run_times": {"this_property": ["Our DFT code, r²SCAN single point, 2 runs (6 atoms): 6 s (100 k-points) and 7 s (338 k-points) on 4 vCPUs (AMD EPYC).", "Our DFT code, r²SCAN single point with band energies, 3 runs (6 atoms, 100 k-points): from 5 s (bands at 8 k-points) to 9 s (bands at 61 k-points) on 4 vCPUs (AMD EPYC), summing to 20 s.", "Our DFT code, HSE06 single point with band energies, 2 runs (6 atoms, 121 k-points): 61 s (bands at 1 k-point) and 64 s (bands at 2 k-points) on 16 vCPUs (Intel Xeon).", "Our DFT code, r²SCAN single point with band energies (6 atoms, 128 k-points, bands at 4 k-points): 9 s on 4 vCPUs (Intel Xeon).", "Our DFT code, r²SCAN DFPT Γ-point phonons, permittivity and Born charges with their ground state (6 atoms, 121 k-points, 392-point k-mesh for the density and further k-points of its own for the field's response): 33 s on 16 vCPUs (Intel Xeon).", "pydefect, finite-size charge corrections, 22 runs: 2 to 3 s each on 4 vCPUs (Intel Xeon), summing to 50 s.", "Its runs, timed or not, include those on the perfect crystal, and the semilocal search for the defect's structures."]}}